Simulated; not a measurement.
{"formula": "C", "space_group": "P6_3/mmc", "property": "relaxed structure and ground state", "method": {"name": "HSEsol", "program": "dft", "in_general": "The crystal is relaxed with density functional theory in a plane-wave PAW code, using HSEsol, a hybrid of PBEsol with a quarter of exact exchange at short range, with spin. DFT starts from a learned potential's guess (PET-MAD or PET-OMat) where that lies near the starting structure, and from the starting structure too where the guess goes far. A few collinear magnetic orders are tried wherever a moment survives, and the relaxation keeps the starting symmetry unless such an order lowers it. All this is at 0 K, for perfectly ordered crystals, without zero-point energy, spin–orbit coupling, a Hubbard U or long-range dispersion forces. Here r²SCAN relaxes each crystal first and searches its magnetic orders. HSEsol then relaxes it again on a coarser k-mesh, and its energy is corrected to the usual mesh by the change that r²SCAN shows between the two. In HSE06, where we tested it, that leaves an error of about 2 meV per atom in an insulator, and up to 20 in a metal. Where both functionals give a crystal no moments and a gap of over 0.15 eV, and r²SCAN shows that the coarser mesh displaces its structure, that is corrected in the same way.", "caveats": ["HSEsol keeps HSE06's screening length, which HSE06's authors chose partly by its agreement with 13 solids' measured band gaps."]}, "structure": {"cell": {"a": 2.444, "c": 7.257}, "sites": [["C", "2b", 0, 0, 0.25], ["C", "2c", "1/3", "2/3", 0.25]], "relaxed_in": "HSEsol", "starting_structure": "a measured one from the Crystallography Open Database", "before_relaxation": {"space_group": "P6_3/mmc", "cell": {"a": 2.464, "c": 6.711}, "sites": [["C", "2b", 0, 0, 0.25], ["C", "2c", "1/3", "2/3", 0.25]]}}, "values": {"volume_Å3_per_atom": 9.39, "density_g_per_cm3": 2.12, "formation_energy_eV_per_atom": 0.0, "band_gap_eV": 0.0, "magnetic_order": "none"}, "measured": ["Measured at an unlisted temperature: a = 2.464 Å and c = 6.711 Å (Trucano and Chen, Nature, 1975; COD 9011577). The relaxed volume is 6.4% larger."], "notes_on_the_results": {"notes": ["Relaxed C: space group P6_3/mmc, 4 atoms in the primitive cell, 9.39 Å³ per atom, 2.12 g/cm³", "Neighbours: C1 has 3 C at 1.41 Å. C2 has 3 C at 1.41 Å.", "The strongest bonds, judged by their lengths, form layers, and the shortest contact between those is C–C at 3.63 Å.", "DFT ends in this structure both from the starting structure and from a learned potential's guess.", "Formation energy: 0.000 eV per atom, from graphite (space group P6_3/mmc).", "Magnetism: no moments.", "r²SCAN had relaxed the crystal to 9.22 Å³ per atom.", "Band gap (HSEsol): none, or under 0.05 eV. The band edges aren't followed once the gap has closed, so how far the bands overlap or have crossed is unknown."]}, "run_times": {"this_calculation": ["r²SCAN single point, 4 runs (4 atoms): from 1 s (845 k-points) to 3 s (6,561 k-points) on 4 vCPUs (AMD EPYC), summing to 10 s.", "r²SCAN relaxation, 4 runs (4 atoms): from 2 s (192 k-points, 4 steps) to 8 s (1,125 k-points, 10 steps) on 4 vCPUs (AMD EPYC), summing to 17 s.", "r²SCAN relaxation (4 atoms, 7,290 k-points, 5 steps): 7 s on 16 vCPUs (Intel Xeon).", "HSEsol relaxation (4 atoms, 845 k-points, 7 steps): 42 s on 16 vCPUs (AMD EPYC).", "r²SCAN single point with band energies, 4 runs (4 atoms, 1,536 k-points): from 1 s (bands at 14 k-points) to 5 s (bands at 1,310 k-points) on 4 vCPUs (AMD EPYC), summing to 9 s.", "HSEsol single point with band energies (4 atoms, 484 k-points, bands at 2 k-points): 11 s on 16 vCPUs (Intel Xeon).", "Together these used 18 vCPU-minutes."]}}